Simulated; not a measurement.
{"material": "amorphous SiO₂/largely crystalline HfO₂ with an oxide layer of 50% B and 50% Y", "family": "dipole layers between amorphous silica and largely crystalline hafnia", "design": {"dopant": "B", "codopant": "Y", "share": 50}, "added_cations_1e14_per_cm2": {"B": 3.63, "Y": 3.63}, "method": "Learned potentials made this structure. NEP89 quenched the two films, and PET-MAD relaxed them, and then, with every mass set to 25 u, melted the middle of the stack at 5000 K, held it at 3200 K for 4.5 ps, cooled it to 1400 K in 9 ps and then to 100 K, and relaxed it. r²SCAN at 500 eV (PAW, Γ point, dipole correction) then relaxed it for up to 12 steps, towards 0.12 eV/Å. Atoms tagged 0 stayed where the potentials put them, and those tagged 2 moved as one body. The undoped stacks' and crystalline oxides' values were calculated beforehand in the DFT code, with the same PAW files. A threshold shift is the vacuum step of a blank, which is the same stack with a layer of HfO₂, less this stack's.", "check_against_measurements": "This method missed its check: for six elements, differences between mean shifts were 0.32 V off, where 0.25 was allowed and predicting no change gives 0.44. That supports a large change's direction, and not its size. The other quantities are unchecked. No measured shift was compared for B. Measured with Y alone, in other stacks: −0.14 V for 0.1 nm of its oxide, and −0.22 V for 0.7 nm (Zheng et al., IEEE Transactions on Electron Devices, 2022).", "limits": "There is no silicon channel, gate metal or fixed charge, and the layer was put at the interface by hand. The potentials have no explicit long-range electrostatics. PET-MAD's energies favour large dipoles more than r²SCAN's do, so it probably exaggerates differences between layers. The slab's free faces can set its gap. The melt's height is fixed by an assumed volume for each oxide, which the added thickness mostly repeats.", "note": "This is one small glass. Its step scatters from glass to glass by 0.6 to 1.2 V, depending on the layer, so only the mean of many is a prediction. A state's shares are as the DFT code divides it among the atoms, and another division would give other shares.", "zero_of_the_shifts": "The blank only adds HfO₂ to HfO₂, which should shift nothing, yet its vacuum step lies 0.26 ± 0.05 V from that of the stack with no layer, for an unknown cause. So the zero of these shifts is unsure by about that much, and those from the blank were mostly more negative than the measured ones. This layer's mean shift is negative from the blank and positive from the stack with no layer, so the calculation doesn't show which way it moves a threshold.", "threshold_shift_of_all_cells_V": {"mean": -0.194, "standard_error": 0.08, "cells": 128, "mean_from_the_stack_with_no_layer": 0.071}, "r2SCAN": {"vacuum_step_hafnia_less_silica_eV": -0.799, "slab_gap_eV": 4.32, "highest_filled_state_shares": {"O": 0.94, "Si": 0.0, "Hf": 0.03, "Y": 0.01, "B": 0.02}, "lowest_empty_state_shares": {"O": 0.39, "Si": 0.0, "Hf": 0.6, "Y": 0.0, "B": 0.0}, "threshold_shift_V": -0.828, "largest_force_left_eV_per_angstrom": 0.064, "dopants": {"B": {"effective_coordination_number": 2.95, "oxygen_bond_angstrom": 1.375, "share_of_its_oxygens_on_Si": 0.09, "share_of_its_oxygens_on_Hf": 0.64}, "Y": {"effective_coordination_number": 5.38, "oxygen_bond_angstrom": 2.244, "share_of_its_oxygens_on_Si": 0.05, "share_of_its_oxygens_on_Hf": 0.84}}, "Si_O_Si_bridges": 47, "oxygens_on_one_Si": 2, "O_O_bonds": 0}, "structure_from_the_learned_potentials": {"cell_angstrom": [10.5, 10.5, 29.0], "elements": "O O O Si O Si Si Si O O O O O O Si O Si Si O O O O O O Si O Si O O Si Si Si O Si O O O Si Si O O O O O O O O Si O O O Si O Si O O O O O O Si O Si O Si O Si O Si O Si O O O O O O O Hf O O O O O O Hf Hf Hf O Hf O Hf O O Hf O O O O O O O O O O Hf O O Hf O O O O Hf O Hf Hf O O O O Hf O Hf O O Hf O O O Hf Hf O O Hf Hf Hf Hf O Hf Hf O O Hf O O O Y O O Y O O B O Y O B O Y B O B O", "tags": "10100011111111100111100011000101010111110011101110101110000000100111000011211211212212221111122212121121122211221111222221211221111121222221222111111111111111111111", "positions_angstrom": [[5.393, 7.85, 11.432], [4.009, 0.845, 5.753], [2.279, 9.676, 12.135], [4.506, 9.771, 5.868], [3.148, 3.468, 6.22], [2.521, 4.906, 6.816], [3.233, 4.942, 9.771], [9.022, 2.974, 9.26], [5.306, 10.354, 12.33], [9.816, 5.754, 11.327], [9.139, 2.457, 12.565], [10.231, 8.947, 12.295], [1.821, 5.454, 10.377], [8.281, 6.978, 13.106], [5.188, 1.452, 12.125], [4.399, 2.02, 8.113], [7.486, 9.611, 6.059], [3.929, 1.999, 9.664], [3.634, 1.608, 12.652], [2.906, 0.841, 10.223], [7.567, 9.369, 11.954], [7.993, 0.663, 5.918], [10.472, 0.589, 6.302], [8.596, 8.468, 5.645], [6.058, 9.316, 11.377], [7.254, 6.241, 10.627], [9.773, 7.464, 6.201], [3.448, 8.718, 5.156], [9.188, 4.302, 8.33], [2.491, 0.769, 11.807], [3.411, 1.947, 6.815], [8.262, 5.947, 11.905], [0.634, 7.739, 5.311], [10.178, 1.812, 11.499], [2.069, 1.305, 7.473], [3.158, 9.4, 18.016], [1.502, 7.081, 12.354], [9.025, 9.481, 11.336], [0.905, 5.699, 11.687], [7.805, 3.023, 10.354], [2.666, 6.396, 6.108], [0.243, 10.16, 8.698], [9.031, 8.622, 9.962], [3.19, 3.368, 10.056], [1.192, 4.589, 12.858], [9.349, 5.873, 6.128], [5.95, 9.798, 9.822], [1.212, 8.525, 11.718], [1.095, 8.242, 10.11], [8.902, 1.745, 8.196], [5.252, 1.879, 10.566], [9.834, 4.478, 6.842], [4.577, 5.598, 10.409], [7.72, 3.052, 12.009], [10.354, 2.762, 10.188], [1.863, 9.152, 6.997], [10.144, 7.732, 7.778], [6.03, 9.548, 5.286], [9.42, 3.087, 6.036], [0.948, 4.583, 6.99], [9.185, 1.55, 6.596], [3.348, 5.159, 8.174], [5.74, 6.721, 10.297], [7.209, 9.273, 7.622], [2.166, 7.961, 5.882], [6.465, 2.259, 12.707], [10.388, 8.634, 9.084], [7.652, 4.564, 12.507], [1.078, 0.036, 7.358], [4.611, 9.432, 7.465], [5.838, 8.989, 8.42], [5.655, 7.423, 8.808], [0.714, 0.981, 15.434], [3.155, 4.401, 20.012], [1.655, 4.302, 23.791], [6.587, 5.84, 17.991], [8.218, 7.869, 19.876], [4.094, 0.793, 23.841], [9.771, 0.772, 18.715], [8.589, 2.382, 17.876], [1.69, 2.556, 21.834], [5.931, 4.324, 20.173], [1.654, 0.802, 23.788], [6.907, 7.797, 23.792], [0.56, 0.752, 20.261], [5.532, 4.297, 22.318], [0.283, 4.299, 22.316], [8.2, 6.046, 23.416], [0.582, 4.244, 20.176], [7.033, 2.47, 19.716], [3.058, 0.832, 19.685], [2.014, 6.005, 19.672], [8.065, 7.29, 16.659], [4.097, 4.295, 23.842], [5.531, 0.795, 22.319], [9.344, 0.798, 23.844], [3.412, 6.228, 17.902], [1.692, 9.547, 21.834], [5.668, 9.794, 18.211], [9.347, 4.297, 23.841], [8.544, 9.713, 18.186], [1.137, 5.231, 17.916], [9.663, 2.55, 22.026], [5.773, 2.424, 18.12], [9.857, 3.542, 16.32], [8.198, 9.545, 23.417], [9.668, 9.55, 22.028], [4.415, 2.545, 22.028], [7.053, 9.619, 19.693], [9.772, 9.7, 15.06], [6.942, 6.048, 21.832], [9.666, 6.048, 22.022], [0.513, 7.8, 19.955], [1.853, 6.335, 16.26], [5.736, 7.818, 20.032], [9.918, 4.166, 18.426], [8.197, 2.547, 23.418], [4.416, 9.544, 22.026], [6.943, 9.542, 21.835], [6.906, 4.299, 23.788], [1.656, 7.796, 23.785], [4.34, 0.894, 18.076], [1.693, 6.044, 21.829], [9.644, 7.995, 18.332], [0.372, 7.638, 16.707], [4.417, 6.045, 22.025], [0.281, 0.801, 22.318], [5.785, 0.833, 20.24], [0.594, 9.78, 18.151], [0.668, 2.349, 18.253], [1.935, 9.504, 19.72], [2.053, 2.644, 19.757], [9.348, 7.796, 23.838], [8.306, 0.872, 20.052], [0.284, 7.796, 22.313], [5.535, 7.795, 22.318], [2.948, 6.044, 23.414], [2.946, 2.547, 23.417], [4.096, 7.794, 23.842], [7.518, 5.931, 19.806], [2.948, 9.544, 23.416], [6.94, 2.546, 21.836], [6.904, 0.796, 23.788], [4.552, 7.983, 18.36], [3.21, 2.838, 18.01], [3.289, 0.886, 16.357], [9.405, 0.494, 10.979], [1.859, 9.623, 16.173], [5.665, 7.532, 16.715], [1.096, 1.497, 12.168], [9.304, 7.598, 14.847], [3.046, 7.769, 19.932], [0.432, 5.994, 14.675], [1.206, 4.989, 14.163], [8.892, 1.337, 15.769], [4.705, 4.405, 18.393], [8.405, 4.048, 19.839], [6.802, 6.911, 17.037], [2.132, 4.506, 15.095], [1.849, 2.614, 16.271], [9.928, 0.498, 15.342], [9.228, 6.012, 18.597], [9.078, 2.462, 16.531], [2.801, 7.836, 15.554]]}, "structure_after_r2SCAN": {"cell_angstrom": [10.5, 10.5, 29.0], "elements": "O O O Si O Si Si Si O O O O O O Si O Si Si O O O O O O Si O Si O O Si Si Si O Si O O O Si Si O O O O O O O O Si O O O Si O Si O O O O O O Si O Si O Si O Si O Si O Si O O O O O O O Hf O O O O O O Hf Hf Hf O Hf O Hf O O Hf O O O O O O O O O O Hf O O Hf O O O O Hf O Hf Hf O O O O Hf O Hf O O Hf O O O Hf Hf O O Hf Hf Hf Hf O Hf Hf O O Hf O O O Y O O Y O O B O Y O B O Y B O B O", "tags": "10100011111111100111100011000101010111110011101110101110000000100111000011211211212212221111122212121121122211221111222221211221111121222221222111111111111111111111", "positions_angstrom": [[5.46, 7.842, 11.439], [4.009, 0.845, 5.753], [2.311, 9.668, 12.11], [4.506, 9.771, 5.868], [3.148, 3.468, 6.22], [2.521, 4.906, 6.816], [3.241, 4.942, 9.771], [9.035, 2.974, 9.257], [5.328, 10.355, 12.325], [9.819, 5.778, 11.268], [9.174, 2.44, 12.557], [10.266, 8.955, 12.292], [1.82, 5.442, 10.353], [8.239, 7.029, 12.997], [5.223, 1.452, 12.12], [4.399, 2.02, 8.113], [7.486, 9.611, 6.059], [3.962, 2.004, 9.668], [3.665, 1.608, 12.633], [2.949, 0.832, 10.208], [7.594, 9.432, 11.949], [7.993, 0.663, 5.918], [10.472, 0.589, 6.302], [8.596, 8.468, 5.645], [6.088, 9.321, 11.375], [7.253, 6.183, 10.568], [9.773, 7.464, 6.201], [3.448, 8.718, 5.156], [9.188, 4.302, 8.33], [2.528, 0.761, 11.789], [3.411, 1.947, 6.815], [8.269, 5.949, 11.845], [0.634, 7.739, 5.311], [10.213, 1.81, 11.482], [2.069, 1.305, 7.473], [2.877, 9.406, 17.99], [1.523, 7.07, 12.324], [9.057, 9.489, 11.338], [0.898, 5.703, 11.653], [7.827, 3.021, 10.358], [2.666, 6.396, 6.108], [0.243, 10.16, 8.698], [9.044, 8.613, 9.973], [3.226, 3.37, 10.068], [1.138, 4.585, 12.821], [9.349, 5.873, 6.128], [5.951, 9.797, 9.82], [1.236, 8.521, 11.704], [1.114, 8.244, 10.093], [8.902, 1.745, 8.196], [5.292, 1.876, 10.559], [9.834, 4.478, 6.842], [4.569, 5.616, 10.412], [7.759, 3.052, 12.012], [10.374, 2.767, 10.174], [1.863, 9.152, 6.997], [10.144, 7.732, 7.778], [6.03, 9.548, 5.286], [9.42, 3.087, 6.036], [0.948, 4.583, 6.99], [9.185, 1.55, 6.596], [3.348, 5.159, 8.174], [5.75, 6.716, 10.289], [7.209, 9.273, 7.622], [2.166, 7.961, 5.882], [6.494, 2.268, 12.706], [10.392, 8.633, 9.085], [7.714, 4.567, 12.507], [1.078, 0.036, 7.358], [4.611, 9.432, 7.465], [5.838, 8.989, 8.42], [5.655, 7.423, 8.808], [0.54, 1.001, 15.288], [2.886, 4.405, 19.975], [1.364, 4.294, 23.746], [6.326, 5.827, 17.943], [7.946, 7.863, 19.842], [3.803, 0.785, 23.796], [9.473, 0.765, 18.648], [8.31, 2.44, 17.853], [1.399, 2.548, 21.789], [5.65, 4.323, 20.122], [1.363, 0.794, 23.742], [6.616, 7.789, 23.747], [0.246, 0.716, 20.207], [5.241, 4.288, 22.273], [-0.008, 4.291, 22.27], [7.909, 6.037, 23.37], [0.305, 4.236, 20.135], [6.755, 2.48, 19.677], [2.76, 0.831, 19.66], [1.748, 6.006, 19.644], [7.8, 7.261, 16.589], [3.806, 4.287, 23.797], [5.24, 0.786, 22.274], [9.054, 0.79, 23.798], [3.148, 6.228, 17.863], [1.401, 9.539, 21.788], [5.392, 9.791, 18.172], [9.056, 4.289, 23.796], [8.252, 9.69, 18.156], [0.882, 5.207, 17.884], [9.372, 2.542, 21.98], [5.504, 2.422, 18.08], [9.621, 3.526, 16.27], [7.907, 9.537, 23.372], [9.377, 9.542, 21.983], [4.124, 2.537, 21.983], [6.776, 9.613, 19.65], [9.644, 9.659, 15.067], [6.651, 6.04, 21.787], [9.375, 6.04, 21.977], [0.234, 7.793, 19.909], [1.632, 6.325, 16.25], [5.457, 7.801, 19.976], [9.644, 4.177, 18.41], [7.906, 2.539, 23.373], [4.126, 9.536, 21.98], [6.652, 9.534, 21.79], [6.615, 4.291, 23.743], [1.365, 7.788, 23.74], [4.069, 0.895, 18.069], [1.402, 6.036, 21.784], [9.373, 7.99, 18.302], [0.124, 7.59, 16.695], [4.126, 6.037, 21.98], [-0.01, 0.793, 22.273], [5.491, 0.838, 20.186], [0.307, 9.778, 18.089], [0.396, 2.332, 18.216], [1.643, 9.508, 19.674], [1.779, 2.65, 19.721], [9.057, 7.787, 23.793], [8.016, 0.871, 19.99], [-0.008, 7.788, 22.268], [5.244, 7.786, 22.273], [2.656, 6.036, 23.369], [2.656, 2.538, 23.372], [3.806, 7.786, 23.797], [7.239, 5.927, 19.768], [2.657, 9.536, 23.371], [6.649, 2.537, 21.79], [6.612, 0.788, 23.743], [4.276, 7.994, 18.311], [2.945, 2.838, 17.993], [3.03, 0.89, 16.349], [9.455, 0.49, 10.956], [1.611, 9.622, 16.129], [5.4, 7.527, 16.675], [1.138, 1.499, 12.132], [9.117, 7.57, 14.842], [2.77, 7.769, 19.893], [0.262, 5.982, 14.596], [1.074, 4.988, 14.126], [8.755, 1.236, 15.9], [4.436, 4.405, 18.338], [8.135, 4.053, 19.829], [6.536, 6.896, 16.988], [1.955, 4.504, 15.097], [1.596, 2.622, 16.258], [9.781, 0.47, 15.321], [8.955, 6.011, 18.562], [8.857, 2.454, 16.536], [2.551, 7.837, 15.534]]}, "run_times": ["melt and quench of 2 cells with the learned potential PET-MAD, 64 runs (164 atoms): 2,114 to 5,485 s each on 4 vCPUs (AMD EPYC, Intel Xeon).", "r²SCAN relaxation, 128 runs (164 atoms): 118 to 1,173 s each on 16 vCPUs (AMD EPYC, Intel Xeon).", "HSE06 single point, 4 runs (164 atoms): 602 to 1,145 s each on 16 vCPUs (Intel Xeon)."]}